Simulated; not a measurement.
{"formula": "NbTe4", "space_group": "P4/ncc", "property": "relaxed structure and formation energy", "method": {"name": "r²SCAN+rVV10", "program": "dft", "known_error": "On compounds with a large volume per atom in our tests, it missed measured formation enthalpies by 0.06 eV per atom and volumes by 1.7% on average. Its competing phases and elements may have used any of our builds. Put on one zero, their energies agreed within 0.13 meV per atom in nine of ten, but about one magnetic run in fifty ended in another state."}, "notes": ["A learned potential took the relaxation's first steps, and DFT finished it. No distortion of lower symmetry was looked for, except any that an order of spins or orbitals brings, so the crystal may be unstable against one.", "The values with spin–orbit coupling rest on a further run, with no atom moved. All the others leave it out.", "The hull is built from a list of measured and predicted phases of these elements, in the same method. Most of those were relaxed by a learned potential and then loosely by DFT, which in a few left the potential's cell as it was.", "In our tests the cohesive energies of 22 transition metals missed by 0.4 eV per atom on average, and a compound carries its elements' errors in proportion.", "The states at the Fermi level are averaged over about 0.1 eV.", "A label such as Nb1 counts that element's sites, in the structure's order.", "The formation energy is relative to bcc Nb and trigonal Te.", "The relaxed crystal is itself among the listed phases, one from the Materials Project."], "structure": {"origin_choice": 2, "cell": {"a": 9.265, "c": 20.74}, "sites": [["Nb", "4c", 0.25, 0.25, 0.069], ["Nb", "4c", 0.25, 0.25, 0.2638], ["Nb", "4c", 0.25, 0.25, 0.4155], ["Te", "16g", 0.0062, 0.1653, 0.3354], ["Te", "16g", 0.011, 0.1569, 0.9969], ["Te", "16g", 0.0342, 0.1529, 0.6662]], "relaxed_in": "r²SCAN+rVV10", "before_relaxation": {"source": "a calculated one from the Open Quantum Materials Database", "space_group": "P4/ncc", "origin_choice": 2, "cell": {"a": 9.347, "c": 20.963}, "sites": [["Nb", "4c", 0.25, 0.25, 0.0692], ["Nb", "4c", 0.25, 0.25, 0.2629], ["Nb", "4c", 0.25, 0.25, 0.4153], ["Te", "16g", 0.0083, 0.1657, 0.3352], ["Te", "16g", 0.0123, 0.1579, 0.9965], ["Te", "16g", 0.0347, 0.1541, 0.6658]]}}, "values": {"formation_energy_eV_per_atom": -0.385, "energy_above_hull_meV_per_atom": 0, "cohesive_energy_eV_per_atom": 3.74, "band_gap_eV": 0.0, "states_at_fermi_level_per_eV_per_atom": 0.15, "unenhanced_sommerfeld_coefficient_mJ_per_K2_per_mol_of_atoms": 0.35, "density_g_per_cm3": 6.75, "volume_Å3_per_atom": 29.67, "magnetic_order": "none", "formation_energy_with_spin_orbit_eV_per_atom": -0.379, "band_gap_with_spin_orbit_eV": 0.0, "states_at_fermi_level_with_spin_orbit_per_eV_per_atom": 0.15, "dimensions_of_bonding": 3, "is_polar": false, "nearest_neighbours_Å": {"Nb–Te": 2.81, "Te–Te": 2.92}, "neighbours": {"Nb1": "8 Te (4 at 2.81 and 4 at 2.98 Å) and 1 Nb at 3.19 Å [NbTe₈ square antiprism]", "Nb2": "8 Te (4 at 2.82 and 4 at 2.98 Å) and 1 Nb at 3.15 Å [NbTe₈ square antiprism]", "Nb3": "8 Te (4 at 2.91 and 4 at 2.92 Å) and 2 Nb at 3.15 and 3.19 Å [NbTe₈ square antiprism]", "Te1": "2 Nb at 2.82 and 2.91 Å and 1 Te at 2.97 Å", "Te2": "2 Nb at 2.81 and 2.92 Å and 3 Te (1 at 2.92 and 2 at 3.36 Å)", "Te3": "3 Te (1 at 2.97 and 2 at 3.10 Å) and 2 Nb at 2.98 Å"}, "lowest_mixture_of_other_formulas": [{"formula": "Nb2Te9", "space_group": "P-1", "share_of_atoms": 0.733, "formation_energy_eV_per_atom": -0.331, "structure_is_by_analogy": true}, {"formula": "NbTe3", "space_group": "Cmcm", "share_of_atoms": 0.267, "formation_energy_eV_per_atom": -0.429, "structure_is_from": "Alexandria"}], "energy_above_that_mixture_meV_per_atom": -28}, "measured": ["Measured on NbTe4 (P4/mcc): band gap 0 eV (metallic, no gap).", "Measured on NbTe4 (P4/mcc): volume 27.67 Å³/atom (diffraction)."], "notes_on_the_results": {"notes": ["Through its 8 Te, each Nb shares faces with 2 Nb.", "Another structure of this formula, one from the Materials Project in space group P4/mcc, lies 18 meV per atom above the crystal.", "No lower state came from starting with parallel spins."]}, "run_times": {"relaxation_and_ground_state": ["The learned potential PET-MAD, first guess at the structure, which DFT may not use (60 atoms): 13 s on 4 vCPUs (Intel Xeon).", "r²SCAN+rVV10 single point, 2 runs (60 atoms): 14 s (18 k-points, light settings) and 31 s (8 k-points, spin-polarised) on 16 vCPUs (AMD EPYC).", "r²SCAN+rVV10 single point, 3 runs (60 atoms): from 2.9 min (64 k-points) to 4.7 min (18 k-points, spin-polarised, light settings) on 4 vCPUs, summing to 11 min.", "r²SCAN+rVV10 relaxation (60 atoms, 32 k-points, 6 steps): 84 s on 16 vCPUs (AMD EPYC).", "r²SCAN+rVV10 single point with band energies (60 atoms, 32 k-points, bands at 24 k-points): 1.9 min on 16 vCPUs (AMD EPYC).", "r²SCAN+rVV10 single point with density of states (60 atoms, 16 k-points, 128-point k-mesh for the density of states): 89 s on 16 vCPUs (AMD EPYC).", "r²SCAN+rVV10+SOC single point with density of states (60 atoms, 16 k-points, 128-point k-mesh for the density of states): 4.9 min on 16 vCPUs (AMD EPYC).", "Together these used 3.5 vCPU-hours."]}}